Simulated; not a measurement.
{"material": "amorphous Ta₆₈Zr₃₂ oxide", "family": "amorphous high-κ oxides", "design": {"base": "Ta", "second": "Zr", "second_percent": 32, "third": null, "third_percent": 0, "fourth": null, "fourth_percent": 0, "nitrogen": 0}, "nominal_atomic_percent": {"O": 70.06, "Ta": 20.36, "Zr": 9.58}, "method": "One cell of this glass, which learned potentials quenched from the melt and DFT then relaxed. One cell's values scatter about the glass's. Springs kept the hot anions from pairing. So fast a quench leaves more disorder than a real glass has, and the composition may really crystallise or unmix. VASP then calculated the cells in r²SCAN+rVV10 at one k-point, without spin. A cell counts as relaxed if no force is over 0.15 eV/Å. A learned potential proposes how the ions follow a strain or a field, and directions in which it slides are pinned. That can leave one cell's modulus a fifth too high. The moduli are Voigt's averages, an upper bound. Neighbours are counted within 1.32 times the cation's usual distance to its three nearest anions, and their means are over the cations. The mean bond length averages each kind of bond's median. The formation energy is from the elements' crystals and molecules, whose runs had their own cutoff and k-meshes, with no correction. The electrons' responses are plain r²SCAN's. The spectrum is of independent electrons on a finer mesh, with the empty bands raised by HSE06's shift. Tauc's line is fitted where α is 30,000 to 200,000 per cm, and no gap is given where it ends well below the cells' lowest transitions. The index is at 633 nm, from ε∞ in a finite field, with that spectrum's dispersion.", "check_against_measurements": {"summary": "Against measurements on dense films and bulk glasses of oxides and oxynitrides, this method's mean error, and its root-mean-square error in a change, were: density 1% low and 5% (45 cases); Young's modulus 18% low and 21% (29 cases); index 1% high and 3% (34 cases); dielectric constant κ 3% low and 37% (76 cases); Tauc gap 13% low and 23% (31 cases, and 1 with no value). Over amorphous materials of all sorts, they were 1% high and 2% for 50 bond lengths, and 1% high and 13% for 53 coordination numbers. No formation energy or thermal conductivity was compared.", "properties": {"density": {"bar": "met", "least_change_taken_as_resolved": "12%"}, "Young's modulus": {"bar": "missed, with an error in a change of 21% (23% among films), against a bar of 11% and 64% for predicting no change", "least_change_taken_as_resolved": "26%"}, "refractive index": {"bar": "missed, with an error in a change of 4.1% among films, against a bar of 3.5% and 19% for predicting no change", "least_change_taken_as_resolved": "7%"}, "dielectric constant κ": {"bar": "missed, with an error in a change of 37% (45% among films), against a bar of 15% and 90% for predicting no change", "least_change_taken_as_resolved": "57%"}, "Tauc gap": {"bar": "missed, with an error in a change of 23%, against a bar of 9% and 39% for predicting no change", "least_change_taken_as_resolved": "26%"}, "mean bond length": {"bar": "missed, with an error in a change of 2.7% among films, against a bar of 2% and 22% for predicting no change", "least_change_taken_as_resolved": "4%"}, "mean coordination number": {"bar": "missed, with an error in a change of 13% (15% among films), against a bar of 10% and 69% for predicting no change", "least_change_taken_as_resolved": "17%"}}}, "known_limit": "In the comparison with measurements, five of nine films with much La or Zr had a calculated κ of 1.6 to 1.8 times the measured one, though two of LaLuO₃ had a third too little. So a rise in κ that comes from adding either may not be real.", "atoms_in_the_cell": {"O": 70, "Ta": 20, "Zr": 10}, "density_g_per_cm3": 7.178, "youngs_modulus_gpa": 121.604, "mean_coordination": 6.033, "mean_bond_length_angstrom": 2.038, "formation_energy_ev_per_atom": -3.231, "static_dielectric_constant": 21.357, "refractive_index": 2.155, "tauc_gap_ev": 4.851, "bulk_modulus_gpa": 95.715, "shear_modulus_gpa": 47.197, "electronic_dielectric_constant": 4.462, "hse06_gap_between_levels_at_gamma_ev": 4.804, "failures": [], "structure_from_the_learned_potential": {"cubic_cell_side_angstrom": 11.177, "positions_angstrom": {"O": [[3.644, 8.085, 6.644], [7.66, 9.96, 2.386], [0.404, 4.277, 10.336], [3.473, 4.258, 5.426], [10.866, 9.259, 6.596], [9.503, 4.752, 9.122], [3.82, 10.722, 2.102], [2.581, 9.211, 0.579], [5.865, 6.947, 0.835], [1.098, 7.134, 6.318], [2.413, 8.966, 4.268], [9.432, 9.851, 8.766], [7.156, 4.445, 5.175], [5.179, 8.73, 2.65], [1.216, 2.638, 8.752], [9.074, 0.657, 1.1], [1.779, 7.046, 1.812], [9.426, 4.028, 4.369], [3.931, 6.474, 2.857], [5.904, 9.502, 0.155], [1.303, 0.749, 0.876], [8.442, 6.241, 6.794], [0.831, 5.473, 4.168], [9.634, 7.626, 4.913], [11.035, 2.11, 3.053], [10.652, 5.202, 6.497], [1.65, 0.133, 6.012], [7.946, 2.985, 1.867], [10.486, 9.789, 0.212], [5.872, 1.777, 6.135], [6.291, 0.838, 0.749], [4.448, 4.641, 1.012], [7.286, 4.183, 7.78], [9.895, 7.345, 8.402], [2.185, 5.166, 7.915], [2.915, 1.75, 4.027], [2.352, 10.015, 7.98], [6.012, 7.348, 5.086], [8.067, 0.452, 6.998], [10.36, 9.514, 2.878], [6.63, 5.015, 2.442], [6.015, 5.847, 9.856], [3.691, 3.188, 9.649], [5.76, 1.234, 8.943], [1.164, 0.017, 3.291], [5.736, 10.103, 6.3], [0.959, 8.679, 9.594], [3.169, 0.252, 9.856], [4.198, 8.414, 9.612], [11.021, 0.762, 8.117], [10.392, 6.91, 10.992], [7.824, 1.695, 4.354], [8.46, 1.712, 9.496], [6.324, 7.686, 8.141], [2.543, 5.561, 10.865], [9.665, 3.019, 11.105], [8.137, 9.959, 5.023], [0.838, 3.088, 5.279], [3.732, 2.086, 1.144], [10.291, 4.911, 1.888], [7.921, 7.432, 2.833], [1.697, 4.033, 2.217], [7.903, 7.837, 10.107], [5.799, 0.06, 3.737], [9.35, 2.859, 7.193], [5.428, 2.904, 3.761], [10.294, 0.548, 5.413], [3.373, 1.907, 6.861], [6.374, 3.154, 10.834], [8.127, 5.314, 11.157]], "Ta": [[2.728, 9.483, 9.945], [7.239, 3.352, 3.615], [9.841, 10.831, 7.212], [10.007, 5.09, 0.028], [4.157, 2.566, 5.238], [5.968, 10.41, 1.904], [6.189, 4.93, 0.457], [6.856, 0.243, 5.246], [2.179, 4.283, 9.509], [8.768, 4.42, 6.246], [6.033, 7.907, 10.335], [8.836, 8.835, 3.632], [10.352, 7.18, 6.583], [10.317, 8.587, 10.01], [8.037, 1.928, 0.305], [5.457, 8.287, 6.578], [11.122, 4.035, 3.325], [2.681, 0.988, 2.149], [0.678, 1.208, 4.723], [2.738, 5.46, 1.604]], "Zr": [[10.829, 11.111, 1.705], [7.904, 6.026, 8.835], [1.565, 4.969, 5.944], [2.117, 0.893, 7.973], [7.133, 2.117, 7.932], [1.887, 9.081, 6.165], [4.717, 1.727, 10.536], [6.005, 6.874, 3.084], [10.294, 2.827, 9.089], [3.075, 8.467, 2.504]]}}, "structure_relaxed_by_dft": {"cubic_cell_side_angstrom": 10.935, "positions_angstrom": {"O": [[3.732, 7.682, 6.291], [6.961, 10.1, 3.303], [1.06, 4.41, 10.654], [3.51, 4.112, 5.192], [10.621, 8.926, 6.384], [9.824, 4.538, 8.945], [3.79, 0.588, 1.496], [2.342, 9.18, 0.778], [5.683, 6.734, 0.876], [1.099, 6.802, 6.375], [1.883, 8.42, 4.14], [9.071, 9.651, 8.409], [6.929, 4.262, 5.216], [4.542, 8.796, 2.711], [1.266, 2.457, 8.8], [8.724, 0.88, 1.61], [1.664, 6.503, 1.393], [9.159, 3.848, 4.214], [3.774, 6.217, 2.617], [5.76, 9.354, 0.496], [0.923, 0.911, 0.544], [8.247, 6.048, 6.685], [0.943, 5.384, 4.01], [9.338, 7.241, 4.69], [0.139, 2.012, 2.789], [10.425, 4.999, 6.242], [1.729, 10.775, 5.763], [7.522, 3.309, 1.554], [9.838, 9.812, 0.176], [5.712, 1.796, 6.084], [6.23, 0.901, 0.927], [4.686, 4.196, 1.193], [7.308, 4.032, 7.837], [9.632, 7.15, 8.274], [2.247, 4.808, 7.751], [2.754, 1.782, 3.732], [2.485, 9.651, 7.828], [6.302, 7.452, 4.9], [7.749, 0.599, 6.823], [9.931, 9.332, 2.904], [6.683, 5.215, 2.6], [6.015, 5.75, 9.74], [4.114, 2.895, 8.942], [5.589, 0.712, 9.011], [1.295, 10.889, 2.946], [5.548, 9.926, 6.188], [0.771, 8.708, 9.481], [2.98, 0.24, 9.71], [4.077, 8.21, 9.626], [10.868, 0.612, 7.764], [10.257, 6.846, 10.811], [7.587, 1.657, 4.134], [8.295, 1.442, 9.315], [6.292, 7.619, 8.11], [3.292, 5.366, 10.354], [9.638, 2.851, 10.854], [8.163, 9.69, 5.393], [0.805, 2.969, 5.08], [2.907, 2.672, 0.243], [10.111, 4.717, 1.846], [7.518, 7.726, 2.441], [1.816, 3.678, 2.226], [7.833, 7.842, 10.105], [5.041, 0.486, 3.958], [9.276, 2.649, 6.997], [5.327, 3.001, 3.513], [10.172, 0.509, 5.113], [3.085, 1.82, 6.494], [6.368, 2.978, 10.33], [8.183, 5.178, 10.763]], "Ta": [[2.553, 9.298, 9.846], [7.122, 3.437, 3.521], [9.477, 10.539, 6.819], [10.19, 4.98, 10.886], [4.134, 2.354, 4.95], [5.385, 10.491, 2.152], [6.343, 4.778, 0.565], [6.716, 0.244, 5.073], [2.572, 3.905, 9.317], [8.604, 4.2, 6.18], [5.91, 7.846, 10.258], [8.477, 8.627, 3.726], [10.087, 6.957, 6.436], [9.796, 8.478, 9.842], [7.938, 1.898, 0.275], [5.501, 8.118, 6.46], [10.92, 3.943, 3.335], [2.113, 1.69, 1.742], [0.921, 1.031, 4.534], [2.83, 5.039, 1.241]], "Zr": [[10.465, 10.908, 1.722], [7.827, 5.856, 8.759], [1.687, 4.765, 5.821], [2.07, 0.744, 7.783], [6.654, 1.991, 8.02], [1.887, 8.675, 6.079], [4.63, 1.569, 10.527], [5.717, 6.944, 2.985], [10.129, 2.487, 8.842], [2.573, 7.996, 2.4]]}}, "run_times": ["melt and quench on the learned potential PET-MAD-S 1.6 (with VASP's single points, to correct its pressure), 6 runs (97 to 100 atoms): 3,393 to 7,747 s each on 4 vCPUs (AMD EPYC, Intel Xeon).", "r²SCAN+rVV10 relaxation in VASP, 6 runs (97 to 100 atoms): 296 to 1,809 s each on 16 vCPUs (AMD EPYC).", "r²SCAN response to a field in VASP, 4 runs (97 to 100 atoms): 1,213 to 3,192 s each on 16 vCPUs (AMD EPYC, Intel Xeon).", "r²SCAN+rVV10 force constants in VASP, 4 runs (97 to 100 atoms): 425 to 943 s each on 16 vCPUs (AMD EPYC).", "r²SCAN+rVV10 elastic constants in VASP, 6 runs (97 to 100 atoms): 545 to 1,320 s each on 16 vCPUs (AMD EPYC, Intel Xeon).", "HSE06 levels in VASP, 4 runs (97 to 100 atoms): 249 to 404 s each on 16 vCPUs (AMD EPYC, Intel Xeon).", "r²SCAN optical spectrum in VASP, 4 runs (97 to 100 atoms): 920 to 1,114 s each on 16 vCPUs (AMD EPYC, Intel Xeon)."]}